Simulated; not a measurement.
{"formula": "CsCeCo2Br8", "space_group": "R-3", "property": "effective masses", "method": {"name": "r²SCAN+U+rVV10 without spin–orbit coupling or phonons, as the bare bands' conductivity masses, averaged over each edge's carriers at 300 K", "program": "The DFT code and BoltzTraP2 26.3.1"}, "notes": ["A carrier's mass is the harmonic mean over directions.", "The distance to the next band is the least at one k-point, among the states within 0.1 eV of the edge.", "A density-of-states mass is that of one band with both spins which would hold as many carriers.", "The moments are held in their order, which a real crystal may have lost at 300 K. Another order, even of nearly the same energy, can halve or double a heavy mass.", "Values are capped at 50 mₑ. A heavier mass is only rough, and the interpolation's noise can make it far too light.", "These masses can depend strongly on the U, and with the same U two codes differed by a quarter in one of our tests. Real carriers in such a crystal may hop as small polarons, which are left out.", "Coordinates of k are in the reciprocal axes of the conventional cell.", "The remaining notes are on the crystal's structure and ground state.", "r²SCAN leaves the 4f electron of trivalent Ce at the Fermi level, which can make an insulator a metal. A partly filled 4f shell has several states in r²SCAN, and a calculation can end in one that is up to 0.1 eV per atom above the lowest.", "Beside the open 4f shell of trivalent Ce, Eu or Yb, the gap in r²SCAN+U+rVV10 usually opens at the 4f levels, and was 4 to 8 times too narrow in our tests on five oxides.", "r²SCAN+U+rVV10 can choose the wrong magnetic order, or give one to a crystal that really has none."], "caution": "Some of these results are doubtful; see the notes after them.", "values": {"electron_mass_mₑ": "over 50", "electron_masses_by_direction_mₑ": {"in the ab plane": "over 50", "along c": "over 50"}, "electron_density_of_states_mass_mₑ": 26, "effective_density_of_conduction_states_at_300_K_per_cm3": 3.3e+21, "conduction_bottom_at": "zone-boundary point k = (0.5, 0, 0.5)", "distance_to_the_next_conduction_band_of_its_spin_eV": 0.0, "distance_to_the_conduction_bottom_of_the_other_spin_eV": 0.44, "hole_mass_mₑ": "over 50", "hole_masses_by_direction_mₑ": {"in the ab plane": "over 50", "along c": "over 50"}, "hole_density_of_states_mass_mₑ": 21, "effective_density_of_valence_states_at_300_K_per_cm3": 2.5e+21, "valence_top_at": "zone-boundary point k = (0, 0, 1.5)", "distance_to_the_next_valence_band_of_its_spin_eV": 1.0, "distance_to_the_valence_top_of_the_other_spin_eV": 0.97}, "structure": {"cell": {"a": 6.833, "c": 29.304}, "sites": [["Cs", "3a", 0, 0, 0], ["Ce", "3b", 0, 0, 0.5], ["Co", "6c", 0, 0, 0.2527], ["Br", "6c", 0, 0, 0.3326], ["Br", "18f", 0.0123, 0.3544, 0.5576]], "relaxed_in": "r²SCAN+U+rVV10 (U = 2.3 eV on Co)", "starting_structure": "a calculated one from the Alexandria database"}, "ground_state": {"method": "r²SCAN+U+rVV10", "program": "dft", "energy_above_hull_meV_per_atom": 64, "magnetic_order": "ferromagnetic", "kind_of_order_is_decided_in_this_method": false}, "notes_on_the_results": {"notes": ["Electrons, whose edge lies at the zone-boundary point k = (0.5, 0, 0.5): 110 mₑ in the ab plane and 1800 along c, with a harmonic mean of 160. Their density-of-states mass, that of one band with both spins which would hold as many carriers as all their valleys do, is 26.0 mₑ. At the edge's own wavevector, the next band of its spin lies 0.02 eV higher. Among the states within 0.1 eV of the edge, that vertical distance falls to zero. The other spin's edge lies about 0.44 eV higher.", "The valence band comes within 0.02 eV of its top at the zone-boundary point k = (0.5, 0, 0.5) too.", "Holes, whose edge lies at the zone-boundary point k = (0, 0, 1.5): 44000 mₑ in the ab plane and 83000 along c, with a harmonic mean of 52000. Their band comes within 0.02 eV of that edge at the zone-boundary point k = (0.5, 0, 0.5), where the gap counts as direct. Their density-of-states mass, that of one band with both spins which would hold as many carriers as all their valleys do, is 21.2 mₑ. At the edge's own wavevector, the next band of its spin lies 1.10 eV lower. Among the states within 0.1 eV of the edge, that vertical distance falls to about 1.00 eV. The other spin's edge lies about 0.97 eV lower.", "HSE06 puts the conduction bottom at zone-boundary point k = (0, 0.5, 1), so the electrons' masses may differ from these.", "HSE06 puts the valence top near k = (0.2, 0.4, 1), so the holes' masses may differ from these.", "The gap of these bands, 1.18 eV, is well under HSE06's, 3.58, but HSE06 can overstate the gaps of such compounds, so either may be the nearer.", "The conduction band may be cerium's 4f, which r²SCAN misplaces.", "A check of the slopes at some points suggests that the interpolation makes the electrons about 10% too heavy.", "A check of the slopes at some points suggests that the interpolation makes the holes about 7% too light.", "The remaining notes are on the crystal's structure and ground state.", "The magnetic order is undecided, since the lowest states are too close to rank with confidence."], "on_the_method": {"known_error": "We have no test on magnets or on bands as narrow as its electrons' and holes', whose masses depend strongly on the functional and the U, and whose real carriers often hop as small polarons."}}, "run_times": {"this_property": ["r²SCAN+U+rVV10 single point with band energies, 5 runs (12 atoms, 128 k-points, spin-polarised): from 69 s (bands at 1 k-point) to 3.1 min (bands at 320 k-points) on 16 vCPUs (Intel Xeon), summing to 9.3 min.", "BoltzTraP2, band interpolation and Boltzmann transport (12 atoms, 5 bands, 35 irreducible k-points): 3 s on 4 vCPUs (AMD EPYC).", "Together these used 2.5 vCPU-hours."]}}